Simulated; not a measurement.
{"compound": "Hf(BH4)4", "formula": "H16B4Hf", "g_per_mol": 237.9, "ligands_with_charges_guessed_from_their_bond_lengths": {"BH4": "[BH4-], bound by 1 B and 3 H in the start"}, "crystal": "This packing is hypothetical. The start is the measured structure of Zr(BH4)4 (at 100 K, Rude et al., 2012, doi:10.1021/jp306665a; COD 1508533), with its Zr replaced by Hf. A real crystal of the compound, if there is one, may pack or join in another way, which would probably make it less volatile. As it's used here, it's in P-43m and is made of molecules, with 1 H16B4Hf in a primitive cell.", "method": "Plane-wave PAW DFT in VASP 6.6.1, at 520 eV, without spin–orbit coupling. rev-vdW-DF2 relaxed the crystal, with its cell and in its starting symmetry unless a mode at Γ proved clearly unstable, and the free molecule. r²SCAN-D4, r²SCAN+rVV10 and, in all but the dearest crystals, PBE0-D4 are single points on those structures. The compound is taken to stay this crystal and to evaporate whole: melting, other crystal forms, the loss of a ligand and decomposition weren't calculated, so a value doesn't show that it can be sublimed. Each molecule is in a cube that keeps it over 9 Å from its images, with a dipole correction. The crystal's k-mesh is 3×3×3 for its energies, in a primitive cell of 5.8×5.8×5.8 Å. PBE0's exact exchange is cut off at 7 Å in both phases. No larger or smaller molecule was tried in the vapour. Every method shares rev-vdW-DF2's harmonic vibrations. The crystal has no thermal expansion or disorder, which overstates the entropy of sublimation and the pressure. The gas is ideal, with one conformer and any mirror image. Above its melting point the real pressure is the liquid's, which is lower. The vibrations come from finite differences, of 0.015 Å in the gas and 0.015 Å in the crystal, in a cell of 168 atoms at one k-point, with Phonopy and no dipole–dipole correction. Imaginary modes count as real, and none as under 8 cm⁻¹. By our own approximation, each group that can turn has a weak further spring, so that its entropy tends to a free rotor's and doesn't grow without limit.", "known_errors": ["In a check against measurements, rev-vdW-DF2 met our marks for enthalpies and temperatures, but missed our mark for changes between like compounds. They're mostly halides, carbonyls, cyclopentadienyls and β-diketonates, with no amide or alkoxide. Some vibrations, single points and gases' shapes were redone after its first scores.", "On 69 measured crystals the enthalpy's mean error was 13% in rev-vdW-DF2, 13% in r²SCAN-D4, 19% in r²SCAN+rVV10 and 11% in PBE0-D4, with biases of +8%, +3%, +17% and +3%. Part of that is the measurements', as two of one compound differ by 13% on average, in the 39 that have several. In rev-vdW-DF2 the change between 92 like pairs was off by 14 kJ/mol (81% of its mean size), with the right sign in 40 of the 53 changes of 10 kJ/mol or more.", "On 29, the kelvins at which a measured pressure is reached were off by 8%, 12%, 8% and 12%, in that order of methods, and the pressures by a mean 1.0, 1.6, 1.0 and 1.7 powers of ten. For the 16 metal-organics, hypothetical packings included, log10 of the calculated pressure over the measured one averaged +1.2, +1.9, +0.1 and +2.4, and 9 M(acac)3's entropies of sublimation were 12 to 20% too high, which r²SCAN+rVV10's high enthalpies offset.", "Hypothetical packings were off by 24% in 25 enthalpies and 15% in 6 temperatures, in rev-vdW-DF2. The worst temperature, ZrBr4's, was off by -44%.", "In small crystals, 680 eV (six tested) or finer grids (five) moved the static energies by 0.6% at most. Another 3 Å on the least vacuum and the mesh's least repeat (eleven) moved them by up to 0.3%, or 2% in SbI3. A larger cell for the vibrations moved six crystals' entropies by up to 1.6%, and their lowest optical modes by up to 7%, but in 39 whose first cell had forces of over 0.04 eV/Å it moved the entropy by up to 6%, and in 17 of those a low mode by 10 to 58%. ", "For a random 30 early molecules of over 35 atoms, a longer search of the gas's shapes, from another seed, gained at most 0.6 kJ/mol (0.3% of the static energy). "], "spin": {"net_unpaired_electrons": "0", "about": "No other spin of the crystal's own molecule was calculated."}, "sublimation": [{"change": "Hf(BH4)4, crystal → Hf(BH4)4, gas", "static_energy_kJ_per_mol": {"rev-vdW-DF2": 65.5, "r²SCAN-D4": 45.4, "r²SCAN+rVV10": 54.3, "PBE0-D4": 50.6, "range": "20.1 kJ/mol, 37% of their mean size"}, "enthalpy_at_298_K_kJ_per_mol": {"rev-vdW-DF2": 61.3, "r²SCAN-D4": 41.2, "r²SCAN+rVV10": 50.1, "PBE0-D4": 46.3, "range": "20.1 kJ/mol, 40% of their mean size"}, "entropy_at_298_K_and_1_bar_J_per_mol_K": 155, "zero_point_change_kJ_per_mol": -1.0}], "vapour_pressure_over_the_crystal": {"°C": [-25, 25, 75], "log10_Pa": {"r²SCAN-D4": [4.4, 5.9, 6.9], "r²SCAN+rVV10": [2.5, 4.3, 5.5], "PBE0-D4": [3.3, 5.0, 6.1]}, "K_at_which_it_is_133_Pa_(1_Torr)": {"rev-vdW-DF2": 292, "r²SCAN-D4": 198, "r²SCAN+rVV10": 239, "PBE0-D4": 222, "range": "94 K, 40% of their mean size"}}, "parts_of_the_first_static_energy_kJ_per_mol": {"parting_the_rigid_molecules_in_rev-vdW-DF2": 67.6, "their_relaxing_in_the_gas_in_rev-vdW-DF2": -2.1, "the_D4_term_of_r²SCAN-D4": 33.0, "the_D4_term_of_PBE0-D4": 59.7}, "in_rev-vdW-DF2": {"mean_bonds_Å": {"relaxed_crystal": {"Hf–B": 2.285}, "gas": {"Hf–B": 2.286}}, "crystal": {"density_g_per_cm3": 2.054, "short_contacts_between_molecules_Å": {"H···H": 2.48, "B···H": 3.28, "B···B": 4.1}, "lowest_optical_modes_at_Γ_cm-1": "15i 15i 15i 55 214 214 214 234 234 296 296 296", "space_group": "P-43m", "hall_symbol": "P -4 2 3", "cell_Å_and_degrees": [5.772, 5.772, 5.772, 90.0, 90.0, 90.0], "fractional_sites": "Hf 0.0000 0.0000 0.0000; B 0.7714 0.7714 0.7714; H 0.6520 0.6520 0.6520; H 0.9838 0.7400 0.7400"}, "gas": {"Hf(BH4)4": {"search": "The learned potential OrbMol-v2 relaxed 16 shaken starts, with any groups turned, and no other isomer tried. DFT relaxed the shape that it has in the crystal's start, and the potential's lowest. They ended within 0.3 kJ/mol.", "ligand_atoms_at_bonding_distance": "Hf has 4 B and 12 H", "dipole_D": 0.0, "symmetry_within_0.3_Å": {"symmetry_number": 12, "is_chiral": true}, "lowest_modes_cm-1": "203 203 203 210 210 226 303 303 303 492 492 492", "structure_Å": "Hf 0.000 0.000 0.000; B -0.991 -1.488 -1.425; B 1.259 1.483 -1.202; B -1.611 1.133 1.160; B 1.344 -1.128 1.466; H -1.508 -2.264 -2.168; H 1.915 2.256 -1.828; H -2.452 1.724 1.765; H 2.045 -1.716 2.231; H 0.239 -1.672 -1.284; H -1.102 -0.296 -1.789; H -1.459 -1.518 -0.264; H 1.483 1.517 0.029; H 0.026 1.667 -1.313; H 1.440 0.289 -1.531; H -1.831 1.069 -0.070; H -0.472 1.640 1.261; H -1.472 -0.055 1.527; H 1.133 0.062 1.792; H 1.807 -1.069 0.305; H 0.207 -1.635 1.336"}}}, "doubts": ["Some of these results are doubtful; see the notes after them."], "notes_on_the_results": {"doubts": ["The crystal has an imaginary mode, of 182i cm⁻¹, so the entropy is less sure, and a lower structure may lie near."]}, "run_times": ["r²SCAN single point on a molecule, to choose its spin, in VASP (21 atoms): 35 s on 16 vCPUs (Intel Xeon).", "rev-vdW-DF2 relaxation of a crystal and its cell in VASP (21 atoms): 38 s on 16 vCPUs (AMD EPYC).", "rev-vdW-DF2 force constants of a crystal by finite differences in VASP (168 atoms): 868 s on 16 vCPUs (AMD EPYC).", "phonons and free energies from the force constants, in Phonopy (21 atoms): 2 s on 4 vCPUs (AMD EPYC).", "single points on a crystal, up to r²SCAN+rVV10, in VASP (21 atoms): 50 s on 16 vCPUs (AMD EPYC).", "single points on a crystal, up to PBE0, in VASP (21 atoms): 67 s on 16 vCPUs (Intel Xeon).", "rev-vdW-DF2 single point on a molecule in its crystal's shape, in VASP (21 atoms): 51 s on 16 vCPUs (Intel Xeon).", "a search of a molecule's shapes, with the learned potential OrbMol-v2 (21 atoms): 21 s on 8 vCPUs (Intel Xeon).", "rev-vdW-DF2 relaxation of a molecule in VASP, 2 runs (21 atoms): 185 to 358 s each on 16 vCPUs (AMD EPYC, Intel Xeon).", "rev-vdW-DF2 force constants of a molecule by finite differences in VASP (21 atoms): 474 s on 16 vCPUs (Intel Xeon).", "single points on a molecule, up to r²SCAN+rVV10, in VASP (21 atoms): 139 s on 16 vCPUs (Intel Xeon).", "single points on a molecule, up to PBE0, in VASP (21 atoms): 59 s on 16 vCPUs (AMD EPYC)."]}